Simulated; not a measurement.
{"formula": "C13H19NO2", "space_group": "P-1", "property": "orbital make-up of the electronic states", "method": {"name": "r²SCAN+rVV10, with Löwdin's projections of the states", "program": "our DFT code", "known_error": "In our tests on 61 crystals, our DFT code and VASP agreed within 0.05 eV on a centre and 1 point on a share nine times in ten, but another choice of orbitals often changes a share by 10 to 60% of itself, and typically moves a centre by 0.1 eV, or by 0.3 for an early metal's d and 0.7 for a metal's p."}, "notes": ["Our DFT code projects the states on free atoms' orbitals, made orthogonal by Löwdin's method, and our own script averages over energy, so counts and shares are approximate.", "A shell's centre is the mean energy of the middle 80% of its filled states, over all its element's atoms, and its marks are the means around their 10% and 90% points. Its count includes its share of the bonds, so a formally empty shell has one too.", "Energies are from the valence-band top, and states are counted down to −12 eV. A shell may have gaps between its marks, so its centre is a mean and needn't be a level. Weight in a distant band can pull a mark far out, and the centre too.", "The shares of the highest filled and the lowest empty state are means over any states that are degenerate with them. Those within 0.3 eV can differ, since a flatter band nearby can outweigh that state.", "The rest of the states lies in shells that aren't named, such as most elements' outer s, or in no orbital, as between the atoms.", "The remaining notes are on the crystal's structure and ground state.", "In a crystal of molecules, the gap in r²SCAN+rVV10 was typically 35 to 45% narrower than by G₀W₀ in our tests."], "caution": "Some of these results are doubtful; see the notes after them.", "structure": {"cell": {"a": 5.38, "b": 10.307, "c": 10.539, "alpha": 105.39, "beta": 98.37, "gamma": 91.24}, "sites": [["C", "2i", 0.0268, 0.2318, 0.3704], ["C", "2i", 0.1141, 0.3064, 0.9888], ["C", "2i", 0.1905, 0.1669, 0.9888], ["C", "2i", 0.2144, 0.7188, 0.6851], ["C", "2i", 0.2189, 0.5691, 0.67], ["C", "2i", 0.3489, 0.3078, 0.8047], ["C", "2i", 0.3818, 0.1595, 0.7852], ["C", "2i", 0.3959, 0.682, 0.3716], ["C", "2i", 0.4165, 0.1272, 0.9194], ["C", "2i", 0.4003, 0.8859, 0.2895], ["C", "2i", 0.4191, 0.8354, 0.4131], ["C", "2i", 0.4367, 0.5312, 0.7607], ["C", "2i", 0.4545, 0.3818, 0.7363], ["H", "2i", -0.0076, 0.8769, 0.6442], ["H", "2i", 0.0262, 0.0973, 0.9399], ["H", "2i", 0.0756, 0.2825, 0.477], ["H", "2i", 0.038, 0.5334, 0.6881], ["H", "2i", 0.1455, 0.4624, 0.9111], ["H", "2i", 0.1823, 0.2562, 0.3226], ["H", "2i", 0.2076, 0.1035, 0.7257], ["H", "2i", 0.1968, 0.647, 0.3364], ["H", "2i", 0.225, 0.1641, 0.0927], ["H", "2i", 0.2285, 0.5209, 0.5645], ["H", "2i", 0.2239, 0.8439, 0.2236], ["H", "2i", 0.2748, 0.8753, 0.4735], ["H", "2i", 0.3869, 0.4256, 0.2556], ["H", "2i", 0.4169, 0.5802, 0.8638], ["H", "2i", 0.3988, 0.129, 0.5243], ["H", "2i", 0.3999, 0.9956, 0.3128], ["H", "2i", 0.4414, 0.0196, 0.9028], ["H", "2i", 0.4127, 0.8175, 0.0183], ["H", "2i", 0.4533, 0.6431, 0.4582], ["O", "2i", 0.0243, 0.6342, 0.933], ["O", "2i", 0.3988, 0.7951, 0.7369], ["N", "2i", 0.2004, 0.3659, 0.9021]], "relaxed_in": "r²SCAN+rVV10", "starting_structure": "a measured one from the Crystallography Open Database"}, "values": {"filled_shells": {"C 2p": {"electrons_per_atom": 2.9, "centre_eV": -5.37, "lower_mark_eV": -9.4, "upper_mark_eV": -2.3}, "H 1s": {"electrons_per_atom": 0.7, "centre_eV": -5.63, "lower_mark_eV": -10.3, "upper_mark_eV": -2.9}, "O 2p": {"electrons_per_atom": 4.6, "centre_eV": -3.81, "lower_mark_eV": -7.4, "upper_mark_eV": -1.1}, "N 2p": {"electrons_per_atom": 3.8, "centre_eV": -6.33, "lower_mark_eV": -10.9, "upper_mark_eV": -1.2}}, "shares_within_0.3_eV_of_the_valence_band_top_percent": {"C 2p": 62, "N 2p": 16, "O 2p": 12, "H 1s": 8, "the rest": 2}, "shares_within_0.3_eV_of_the_conduction_band_bottom_percent": {"C 2p": 53, "O 2p": 27, "H 1s": 15, "the rest": 5}, "shares_of_the_highest_filled_state_percent": {"C 2p": 63, "N 2p": 16, "O 2p": 12, "H 1s": 8, "the rest": 2}, "shares_of_the_lowest_empty_state_percent": {"C 2p": 51, "O 2p": 26, "H 1s": 17, "the rest": 6}}, "ground_state": {"method": "r²SCAN+rVV10", "program": "our DFT code", "energy_above_hull_meV_per_atom": 109, "magnetic_order": "none"}, "notes_on_the_results": {"notes": ["What a shell has below the lowest energy that is counted, as in the 2s bands of N, O and F, is left out, so its count can be short. That limit may run through a band here, so the marks and centres of H 1s and N 2p may depend on it.", "The remaining notes are on the crystal's structure and ground state.", "Its volume ends 5% smaller than in the measured structure from which it began. The calculation leaves out thermal and zero-point expansion."]}, "run_times": {"this_property": ["Our DFT code, r²SCAN+rVV10 single point with density of states (70 atoms, 45 k-points, 396-point k-mesh for the density of states): 3.9 min on 16 vCPUs (Intel Xeon)."]}}